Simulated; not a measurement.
{"step": "Hf(NH)Cl3* → Hf(NH)Cl2* + Cl*", "face": "HfN(100)", "about": "Part of a network of reactions for the thermal atomic layer deposition of HfN on itself. The slab was cut from the crystal at rev-vdW-DF2's lattice (a = 4.529 Å), and is 6.9 Å thick, with its lowest 50% of atoms held and Hf and N outermost. In rev-vdW-DF2 it had the lowest surface energy of 6 endings with the film's own formula, of 6 low-index faces that aren't polar, each in its smallest cell. In rev-vdW-DF2's tests of this slab with Cl, CO and an adatom, a finer k-mesh than the energies' moved an energy of adsorption by up to 0.02 eV (1.1%), a wider cell (where the site was the same) by 0.01 eV (0.6%), and more held layers by 0.07 eV (3.0%), where the percentages are of those energies' mean size. Its low work function can bring the program's warning of density in the vacuum, but 7.5 Å more vacuum moved the energies of NH₃, NH₂ and Br by at most 0.001 eV (0.1% of their binding). Vibrations are taken on a rigid slab, so by the reduced mass the stretch of a bond to one of its N, other than H's, can be a quarter or more too low.", "method": "Plane-wave PAW DFT in our DFT code. rev-vdW-DF2 made the structures and vibrations, from starts that learned potentials proposed, and r²SCAN+rVV10, optB88-vdW and RPBE are single points on those structures. optB88-vdW is close kin to rev-vdW-DF2, so their agreement shows little, and RPBE has no dispersion, so it binds large fragments too weakly. A star marks what is adsorbed. Each fragment is alone in its cell on a clean face, where a film that grows is crowded and rough. Energies are electronic, with no zero-point energy unless they say so. The slab is Hf40N40, with its lowest 40 atoms held, in a cell of 1.03 nm² by 25 Å, with a dipole correction. Its k-mesh is 2×2 shifted for structures and 3×3 for energies, which are extrapolated from a Gaussian smearing of 0.2 eV. Each energy had a search for lower electronic states. rev-vdW-DF2's also tested for a magnet, and the other methods have spin only where it found one. Wavenumbers are with the slab held still, so by the reduced mass the stretch of a bond to one of its atoms is too low, by up to about half where that atom is much the lighter. Reactants and products are each at their lowest found, and apart, from runs that aren't among those timed here. Atoms count as bonded within 1.22 times the sum of their covalent radii plus 0.1 Å, and hollows of different stacking aren't told apart.", "search": "The learned potential PET-MAD began 18 scans and 40 guesses with the bonds half made, and refined the lowest, which it also tried at 24 other places. Another learned potential climbed from 32 copies of the lowest tops. DFT tried 3 of the lowest paths, and a lower one may exist. Moves between sites and conformers are taken to be faster than the step. One calculator jumped between all these structures, which is the likely cause of any warning on its trajectory's energy.", "known_errors": ["Against 15 barriers of small molecules on Ru, Rh, Ir and NiAl, derived from measurements (three are those of functionals that match molecular beams, one of them RPBE), the mean absolute error was 0.41 eV (46% of the mean size) in rev-vdW-DF2, 0.50 (55%) in r²SCAN+rVV10, 0.35 (39%) in optB88-vdW and 0.16 (18%) in RPBE. On average rev-vdW-DF2 put the 7 from the gas 0.56 eV (77%) too low, the 5 splittings on the surface 0.29 eV (31%) too low and the 3 recombinations 0.28 eV (22%) too high. In rev-vdW-DF2, 29 differences between them of over 0.2 eV (0.87 on average) were 58% off, and 86% had the right sign. So rev-vdW-DF2 missed our pass mark (0.2 eV and 25%, with differences under 50% off and 85% right in sign). RPBE met it. Trends between faces are barely tested. No measured case had a halogen, a precursor or a large ligand, or was on Mo or a silicide.", "In all 26 whole reactions that were checked against tabulated enthalpies (of metal halides, carbonyls and RuO₄), all four methods put the way from the gaseous precursor to the film too far uphill, by a mean 1.6 to 1.9 eV a molecule (47% to 57% of the mean size). Their spread doesn't show this error, and how it's shared among the steps is unknown.", "A random 162 steps were searched again on PET-MAD alone, about three times as hard and from another seed. In rev-vdW-DF2 its top was over 0.1 eV lower (about 14% of a typical barrier) in 24, and that much higher in 11. Only 10 of the lower ones were converged saddles that lead to the products, and those were at most 0.5 eV lower.", "As a test of the program alone, VASP made r²SCAN+rVV10 single points on the same structures for 1099 steps of smaller fragments without spin. Its barriers differed from our DFT code's by a mean 0.004 eV (0.6% of their mean size), and by at most 0.03."], "outcome": "The top is a saddle that was converged on DFT's forces, with a negative curvature along its mode. DFT relaxations from its two sides gave the structures before and after it. Those could stop at 0.05 eV/Å, so either may be a shelf and no true minimum.", "top_above_the_reactants_eV": {"rev-vdW-DF2": 0.9, "r²SCAN+rVV10": 0.96, "optB88-vdW": 0.88, "RPBE": 0.84, "range": "0.12 eV, 13% of their mean size (0.08 eV without RPBE)"}, "reaction_energy_eV": {"rev-vdW-DF2": 0.78, "r²SCAN+rVV10": 0.63, "optB88-vdW": 0.73, "RPBE": 0.51, "range": "0.27 eV, 41% of their mean size (0.15 eV without RPBE)", "signs": "agree"}, "rates": {"about": "By transition-state theory, at kT/h over the highest in free energy of the top and the two sides, with no tunnelling, diffusion or count of equivalent paths. Where two fragments meet, a constant is per site, and is to be multiplied by both coverages. The adsorbate's atoms vibrate harmonically on a rigid slab, with imaginary modes and those under 50 cm⁻¹ raised to that, which understates the entropy of what is loosely bound.", "°C": [200, 300, 400], "forward": {"rev-vdW-DF2_zero_point_change_to_the_top_eV": -0.02, "rev-vdW-DF2_prefactor_over_the_top_at_300_°C_per_s": "8.5e+12", "log10_rate_constant_per_s": {"rev-vdW-DF2": [3.6, 5.2, 6.4], "r²SCAN+rVV10": [2.9, 4.7, 5.9], "optB88-vdW": [3.8, 5.4, 6.5], "RPBE": [4.2, 5.7, 6.8], "range": [1.3, 1.0, 0.9], "range_without_RPBE": [0.9, 0.7, 0.6]}}, "backward": {"rev-vdW-DF2_zero_point_change_to_the_top_eV": 0.0, "rev-vdW-DF2_prefactor_over_the_top_at_300_°C_per_s": "1.4e+12", "log10_rate_constant_per_s": {"rev-vdW-DF2": [10.9, 11.2, 11.3], "r²SCAN+rVV10": [8.7, 9.3, 9.8], "optB88-vdW": [10.6, 10.9, 11.1], "RPBE": [8.7, 9.3, 9.7], "range": [2.2, 1.9, 1.6], "range_without_RPBE": [2.2, 1.9, 1.5]}}}, "in_rev-vdW-DF2": {"apart": {"Hf(NH)Cl3*": "Hf to 4 Hf and 1 N; Cl to 1 Hf (×3); N to 1 Hf", "Hf(NH)Cl2*": "Hf to 4 Hf and 1 N; Cl to 1 Hf (×2); N to 1 Hf", "Cl*": "Cl to 1 Hf"}, "along_the_path": {"before": {"eV_against_the_top_on_the_structures_mesh": -0.9, "parting_Hf1–Cl2_Å": 2.61, "bonded": "Hf to 4 Hf and 1 N; Cl to 1 Hf (×3); N to 1 Hf"}, "top": {"eV_against_the_top_on_the_structures_mesh": 0.0, "parting_Hf1–Cl2_Å": 4.09, "bonded": "Hf to 4 Hf and 1 N; Cl to 2 Hf; Cl to 1 Hf (×2); N to 1 Hf"}, "after": {"eV_against_the_top_on_the_structures_mesh": -0.13, "parting_Hf1–Cl2_Å": 5.02, "bonded": "Hf to 4 Hf and 1 N; Cl to 1 Hf (×3); N to 1 Hf"}}, "at_the_top": {"bonds_to_the_slab_Å": {"Hf1–N(s)": [2.11], "Hf1–Hf(s)": [3.07, 3.19, 3.25, 3.32], "Cl2–Hf(s)": [2.6, 3.1], "Cl3–Hf(s)": [2.73], "Cl4–Hf(s)": [2.67], "N5–Hf(s)": [2.1]}, "own_bonds_Å": {"Hf1–Cl3": 2.47, "Hf1–Cl4": 2.48, "Hf1–N5": 1.96, "N5–H6": 1.02}, "bader_charge_e": -1.29, "bader_charges_e": {"Hf1": 1.91, "Cl2": -0.73, "Cl3": -0.71, "Cl4": -0.71, "N5": -1.41, "H6": 0.37}, "work_function_eV": {"clean": 2.87, "with_it": 3.48}, "d_band_centre_of_the_bonded_atoms_when_clean_eV": 1.44, "largest_move_of_a_slab_atom_Å": 0.22, "wavenumbers_cm-1": "39i 62 72 83 97 117 143 157 168 214 221 284 288 330 476 597 643 3421", "structure_Å": "Hf1 0.00 0.00 2.18; Cl2 -0.49 -4.06 2.34; Cl3 -2.33 0.66 2.67; Cl4 2.04 -1.33 2.62; N5 0.82 1.78 2.15; H6 0.96 2.43 2.94; Hf(s) -2.18 0.93 -0.04; Hf(s) 0.95 2.02 0.07; Hf(s) 1.99 -1.13 -0.04; Hf(s) -1.10 -2.19 -0.06; N(s) -0.08 -0.06 0.07; Hf(s) -0.10 -5.10 0.00"}}, "run_times": ["a search for a fragment's poses with the learned potential PET-MAD (86 atoms): 547 s on 16 vCPUs (AMD EPYC).", "a search for a step's saddles with the learned potential PET-MAD (86 atoms): 520 s on 16 vCPUs (Intel Xeon).", "rev-vdW-DF2 search for a saddle and its ends in our DFT code, with the learned potential PET-MAD choosing the steps (86 atoms): 1,327 s on 16 vCPUs (AMD EPYC).", "rev-vdW-DF2 relaxation of a slab in our DFT code (80 atoms): 41 s on 16 vCPUs (AMD EPYC).", "rev-vdW-DF2 single point on a slab in our DFT code, with a search for lower electronic states, 3 runs (80 to 86 atoms): 50 to 691 s each on 16 vCPUs (AMD EPYC, Intel Xeon).", "r²SCAN+rVV10 single point on a slab in our DFT code, with a search for lower electronic states, 2 runs (80 to 86 atoms): 179 to 185 s each on 16 vCPUs (AMD EPYC).", "optB88-vdW single point on a slab in our DFT code, with a search for lower electronic states, 2 runs (80 to 86 atoms): 68 to 150 s each on 16 vCPUs (AMD EPYC).", "RPBE single point on a slab in our DFT code, with a search for lower electronic states, 2 runs (80 to 86 atoms): 60 to 112 s each on 16 vCPUs (AMD EPYC, Intel Xeon).", "searches for saddles and their ends with a learned potential, and not DFT (86 atoms): 24 s on one shared H100.", "rev-vdW-DF2 force constants of an adsorbate by finite differences in our DFT code (86 atoms): 938 s on 16 vCPUs (AMD EPYC)."]}